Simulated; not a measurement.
{"formula": "CuCrTiS4", "space_group": "Ima2", "property": "altermagnetism and spin splitting", "method": {"name": "r²SCAN", "program": "dft", "known_error": "Its classing of a given order agreed with a second analysis for all 137 antiferromagnets in our tests, so it is as sure as the calculated order and structure."}, "notes": ["The remaining notes are on the crystal's structure and ground state.", "r²SCAN can give a metal moments that are too large, or that the real one lacks, and can choose the wrong order."], "caution": "The crystal's structure or ground state is in some doubt; see the notes after the results.", "structure": {"cell": {"a": 7.097, "b": 9.894, "c": 6.975}, "sites": [["Cu", "4b", 0.25, 0.1247, 0], ["Cr", "4a", 0, 0, 0.4995], ["Ti", "4b", 0.25, 0.7493, 0.2471], ["S", "4b", 0.25, 0.5047, 0.2339], ["S", "4b", 0.25, 0.5052, 0.7655], ["S", "8c", 0.0103, 0.7444, 0.9993]], "relaxed_in": "r²SCAN", "starting_structure": "a calculated one from the Alexandria database"}, "values": {"is_altermagnet": false, "largest_spin_moment_within_a_sphere_μB": 2.71, "best_other_order_less_best_altermagnet_meV_per_magnetic_atom": -26}, "ground_state": {"method": "r²SCAN", "program": "dft", "energy_above_hull_meV_per_atom": 0, "magnetic_order": "antiferromagnetic"}, "notes_on_the_results": {"notes": ["In the calculated order, spins are parallel out to 3.55 Å, and opposed in all of the Cr–Cr pairs at 6.05 Å and in none at 6.98 Å. The real crystal's pattern can be another.", "It isn't an altermagnet, since a translation takes one spin's atoms to the other's, which makes the two spins' bands the same at every k-point. Of the orders that were searched, the best altermagnet lies 26 meV per Cr higher. That compares the best order of each sort on the structure and k-points of the search's rougher runs, and so leaves out what each gains by relaxing.", "The remaining notes are on the crystal's structure and ground state.", "The crystal's structure is within 0.1 Å of space group Imma.", "The ground state's bands, in r²SCAN, touch or overlap only slightly, and that functional can close a real gap."]}}